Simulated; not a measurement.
{"formula": "EuCd", "space_group": "Pm-3m", "property": "phonon-limited electrical resistivity", "method": {"name": "Harmonic phonons and their coupling to each spin's electrons by linear response in PBEsol, without spin–orbit coupling, and then the Boltzmann equation with the spins held in the ground state's order, whose result our own script scales to the converged plasma energies", "program": "dft", "known_error": "It leaves out magnons and disorder of the spins, and in our tests it gave 0.24 to 0.79 times the measured resistivities of seven magnets that are ordered at 300 K, and Fe's current a polarisation of 21%, against 77% measured in a film (arXiv:2412.20531), but no crystal in those tests has f electrons among its bands."}, "notes": ["The mesh of phonons stands for a supercell 11 Å wide.", "The resistivity that is given without an axis is the inverse of the conductivity's mean over directions, any mean free path is a mean too, and each plasma energy a root mean square.", "Magnons and disorder of the spins are left out. They add to the resistivity and mix the two spins' currents, the more so the nearer the ordering temperature is, which isn't calculated here. PBEsol treats the f electrons of Eu as ordinary band electrons, which is wrong where they are nearly localised.", "A magnet's phonons are interpolated plainly, with no correction from the mesh for the Fermi surface, which can put λ a fifth or more off.", "These numbers are for spins that are held in order, which can itself make directions differ. If the real crystal orders only below 300 K, or not at all, then at 300 K its current isn't polarised, and any disordered moments may scatter more than the phonons do.", "It's in PBEsol since we don't run r²SCAN's linear response on magnets.", "The remaining notes are on the crystal's structure and ground state.", "r²SCAN puts Eu's filled 4f levels too high, which narrows the gap of a compound of divalent Eu or closes it, and its volume can be 5% too small.", "r²SCAN can choose the wrong magnetic order in a metal."], "caution": "Some of these results are doubtful; see the notes after them.", "values": {"resistivity_300K_microohm_cm": 20, "resistivity_by_axis_300K_microohm_cm": {"a": 17, "b": 22, "c": 22}, "current_weighted_mean_free_path_300K_nm": 9.0, "size_of_the_currents_spin_polarisation_percent": 0, "carriers_by_spin": {"each": {"plasma_energy_eV": 2.4, "states_at_fermi_level_per_eV_per_atom": 0.43, "electron_phonon_coupling_lambda": 0.18, "transport_electron_phonon_coupling": 0.21}}}, "structure": {"cell": {"a": 3.907}, "sites": [["Eu", "1a", 0, 0, 0], ["Cd", "1b", 0.5, 0.5, 0.5]], "relaxed_in": "r²SCAN", "starting_structure": "a calculated one from the Materials Project"}, "ground_state": {"method": "r²SCAN", "program": "dft", "energy_above_hull_meV_per_atom": 0, "magnetic_order": "antiferromagnetic"}, "notes_on_the_results": {"notes": ["The values aren't for the structure given, but for the one to which it relaxes again in PBEsol, where its volume is 5.8% smaller. The moments within its atoms' spheres are 2% below the ground state's.", "The two spins conduct alike along every direction, so the current isn't polarised.", "Any mean free path isn't scaled to the converged plasma energies, and its convergence wasn't checked. With an eighth of the points on the mesh for the Fermi surface, the resistivity differs by up to 2%. For any spin that carries much of the current, the full mesh's density of states is within 3% of the converged one. The phonons' own mesh wasn't refined. The phonons were calculated directly at none of the wavevectors that would double the magnetic cell, so an instability there could be missed.", "The remaining notes are on the crystal's structure and ground state.", "In its magnetic order, a distortion strains the crystal by up to 1.5%, which is averaged out in the structure that is given."]}, "run_times": {"this_property": ["PBEsol single point (4 atoms, 72 k-points, spin-polarised): 6 s on 4 vCPUs (Intel Xeon).", "PBEsol relaxation (4 atoms, 300 k-points, spin-polarised, 5 steps): 14 s on 4 vCPUs (Intel Xeon).", "PBEsol relaxation (4 atoms, 1,944 k-points, spin-polarised, 5 steps): 9 s on 16 vCPUs (AMD EPYC).", "PBEsol DFPT electron–phonon coupling with its ground state and Boltzmann resistivity (4 atoms, 9×9×9 k-mesh, 3×3×3 q-mesh, 22×22×22 fine k- and q-mesh, spin-polarised): 23 min on 60 vCPUs (Intel Xeon).", "Together these used 23 vCPU-hours."]}}